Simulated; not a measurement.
{"formula": "Sc2Se3", "space_group": "P-31c", "property": "band gap under pressure", "method": {"name": "r²SCAN, from cells of slightly less and more volume with the shape and atoms relaxed, at 0 K", "program": "dft", "known_error": "In our tests of r²SCAN on nine mostly stiff crystals without moments, the gap's dE/d ln V was on average 1.0 eV from the measured one and its dE/dP 7 meV per GPa, though a soft crystal's error per GPa can be many times that."}, "notes": ["The remaining notes are on the crystal's structure and ground state.", "The gap in r²SCAN is typically 20 to 30% too narrow, by our tests."], "caution": "The crystal's structure or ground state is in some doubt; see the notes after the results.", "structure": {"cell": {"a": 6.687, "c": 12.734}, "sites": [["Sc", "2b", 0, 0, 0], ["Sc", "2c", "1/3", "2/3", 0.25], ["Sc", "4f", "1/3", "2/3", 0.5166], ["Se", "12i", 0.0179, 0.342, 0.1204]], "relaxed_in": "r²SCAN", "starting_structure": "a calculated one from the Open Quantum Materials Database"}, "values": {"gap_slope_with_pressure_meV_per_GPa": -38.3, "gap_slope_with_log_volume_eV": 2.07, "least_direct_gap_slope_with_log_volume_eV": 2.19, "hydrostatic_bulk_modulus_GPa": 54.2}, "ground_state": {"method": "r²SCAN", "program": "dft", "energy_above_hull_meV_per_atom": 19, "band_gap_eV": 1.26, "magnetic_order": "none"}, "notes_on_the_results": {"notes": ["With 2% less and more volume (steps of 0.02 in ln V), and the shape and atoms relaxed, the pressure changes by +1.13 and −1.04 GPa, which is a bulk modulus of 54.2 GPa. Each 1% of volume changes a by 0.32% and c by 0.36%.", "The r²SCAN gap changes by −44 meV when squeezed and by +39 meV when stretched, so dE/d ln V is 2.07 eV and dE/dP is −38.3 meV per GPa.", "The least direct gap changes by −47 meV when squeezed and by +41 meV when stretched, so its dE/d ln V is 2.19 eV and its dE/dP is −40.5 meV per GPa.", "The remaining notes are on the crystal's structure and ground state.", "The crystal lies 19 meV per atom above another structure of this formula, one from the Materials Project in space group Fddd."]}, "run_times": {"this_property": ["r²SCAN relaxation in a fixed cell, 5 runs (20 atoms, 108 k-points): from 8 s (1 step) to 41 s (3 steps) on 16 vCPUs, summing to 2.1 min.", "r²SCAN single point with band energies, 3 runs (20 atoms, 32 k-points, bands at 20 k-points): 10 to 18 s each on 16 vCPUs (Intel Xeon), summing to 42 s.", "Together these used 44 vCPU-minutes."]}}